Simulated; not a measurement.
{"formula": "Er2CrS4", "space_group": "Pca2_1", "property": "electric field gradients and quadrupole couplings", "method": {"name": "r²SCAN", "program": "our DFT code", "known_error": "In our tests on 74 crystals, none a known magnet or with a U, 83 quadrupole couplings lay typically 10% from the measured ones, but small ones can be far off, and in four salts with nearly degenerate d orbitals Fe's Mössbauer splittings were mostly 1.6 to 3 times too large."}, "notes": ["The gradients are for atoms at rest. Vzz is the tensor's principal value of largest size. A coupling is the size of eQVzz/h, for the isotope's tabulated quadrupole moment Q (Stone, IAEA, INDC(NDS)-0833, 2021). A site's number counts its element's sites in the structure's order.", "The gradients are those of the magnetic state, whose order, uneven filling of the orbitals or slight distortion can give a site a gradient or an asymmetry that the structure's symmetry forbids. Where it makes a site's atoms differ, the largest is given. An NQR line leaves out the hyperfine field of that order, which would split it.", "Any hyperfine field from the 4f moments of Er is left out.", "The remaining notes are on the crystal's structure and ground state.", "Er is calculated as trivalent, with its 4f electrons held in the core, so their moment and levels are left out. Its PAW file is pslibrary's, regenerated with an added f projector that was set by agreement with VASP.", "r²SCAN can choose the wrong magnetic order, or give one to a crystal that really has none.", "r²SCAN puts the magnetic metals Cr, Fe and Co too low in energy beside many of their compounds, so this crystal's energy above the hull may be too high."], "caution": "Some of these results are doubtful; see the notes after them.", "values": {"sites": {"Er1": {"Vzz_1e21_V_per_m2": null}, "Er2": {"Vzz_1e21_V_per_m2": null}, "Er3": {"Vzz_1e21_V_per_m2": null}, "Er4": {"Vzz_1e21_V_per_m2": null}, "Cr1": {"Vzz_1e21_V_per_m2": 2.08, "asymmetry": 0.68, "isotope": "53Cr", "quadrupole_coupling_size_MHz": 7.54, "highest_NQR_line_MHz": 4.05}, "Cr2": {"Vzz_1e21_V_per_m2": 2.04, "asymmetry": 0.76, "isotope": "53Cr", "quadrupole_coupling_size_MHz": 7.41, "highest_NQR_line_MHz": 4.04}, "S1": {"Vzz_1e21_V_per_m2": -4.44, "asymmetry": 0.72, "Vzz_axis": "towards a neighbouring Er", "isotope": "33S", "quadrupole_coupling_size_MHz": 7.45, "highest_NQR_line_MHz": 4.03}, "S2": {"Vzz_1e21_V_per_m2": -3.6, "asymmetry": 0.87, "Vzz_axis": "towards a neighbouring Er", "isotope": "33S", "quadrupole_coupling_size_MHz": 6.05, "highest_NQR_line_MHz": 3.38}, "S3": {"Vzz_1e21_V_per_m2": 1.72, "asymmetry": 0.95, "Vzz_axis": "at 75° to its shortest bond (to Cr)", "isotope": "33S", "quadrupole_coupling_size_MHz": 2.89, "highest_NQR_line_MHz": 1.65}, "S4": {"Vzz_1e21_V_per_m2": -1.9, "asymmetry": 0.72, "Vzz_axis": "at 73° to its shortest bond (to Cr)", "isotope": "33S", "quadrupole_coupling_size_MHz": 3.19, "highest_NQR_line_MHz": 1.73}, "S5": {"Vzz_1e21_V_per_m2": 1.99, "asymmetry": 0.81, "Vzz_axis": "at 19° to its shortest bond (to Cr)", "isotope": "33S", "quadrupole_coupling_size_MHz": 3.33, "highest_NQR_line_MHz": 1.84}, "S6": {"Vzz_1e21_V_per_m2": 3.61, "asymmetry": 0.17, "Vzz_axis": "at 15° to its shortest bond (to Cr)", "isotope": "33S", "quadrupole_coupling_size_MHz": 6.06, "highest_NQR_line_MHz": 3.04}, "S7": {"Vzz_1e21_V_per_m2": 4.98, "asymmetry": 0.29, "Vzz_axis": "towards a neighbouring Cr", "isotope": "33S", "quadrupole_coupling_size_MHz": 8.35, "highest_NQR_line_MHz": 4.23}, "S8": {"Vzz_1e21_V_per_m2": 4.65, "asymmetry": 0.33, "Vzz_axis": "towards a neighbouring Cr", "isotope": "33S", "quadrupole_coupling_size_MHz": 7.8, "highest_NQR_line_MHz": 3.97}}}, "structure": {"cell": {"a": 12.497, "b": 7.452, "c": 12.477}, "sites": [["Er", "4a", 0.1076, 0.1132, 0], ["Er", "4a", 0.1286, 0.6146, 0.3608], ["Er", "4a", 0.1343, 0.8649, 0.6963], ["Er", "4a", 0.135, 0.3649, 0.693], ["Cr", "4a", 0.11, 0.6149, 0.9932], ["Cr", "4a", 0.1272, 0.1166, 0.3637], ["S", "4a", 0.0087, 0.1166, 0.8081], ["S", "4a", 0.0287, 0.6151, 0.5551], ["S", "4a", 0.0266, 0.6173, 0.8171], ["S", "4a", 0.0513, 0.1168, 0.5476], ["S", "4a", 0.2095, 0.1138, 0.1873], ["S", "4a", 0.2116, 0.6157, 0.1638], ["S", "4a", 0.2253, 0.8543, 0.9146], ["S", "4a", 0.2386, 0.3508, 0.9081]], "relaxed_in": "r²SCAN", "starting_structure": "a measured one from the Crystallography Open Database"}, "ground_state": {"method": "r²SCAN", "program": "our DFT code", "energy_above_hull_meV_per_atom": 24, "magnetic_order_without_4f_moments": "antiferromagnetic"}, "notes_on_the_results": {"notes": ["In 10²¹ V/m², Vzz comes out as −4.22 (asymmetry 0.79) at Er1, −3.97 (asymmetry 0.79) at Er2, +11.8 (asymmetry 0.98) at Er3 and +12.4 (asymmetry 0.93) at Er4. That isn't given as a value, since the 4f electrons are frozen as a round shell, which leaves out their own gradient.", "By Löwdin's projections, S1's p orbital along the axis of Vzz holds 1.65 electrons, and the two across it 1.58 each on average; S7's p orbital along the axis of Vzz holds 1.56 electrons, and the two across it 1.63 each on average; S8's p orbital along the axis of Vzz holds 1.56 electrons, and the two across it 1.63 each on average. These counts move charge from anions to cations, so they compare only between sites with like neighbours, and to about 0.03 electron. In our tests an imbalance of under 0.2 electron followed the gradient poorly.", "Where the asymmetry is near 1, Vzz's sign and axis say little.", "The remaining notes are on the crystal's structure and ground state.", "Calculated moments can open a gap as narrow as this crystal's in one that is really a metal, as r²SCAN's do in TaSe₂, though a real gap may also be wider."]}, "run_times": {"this_property": ["Our DFT code, r²SCAN single point with electric field gradients (56 atoms, 45 k-points, spin-polarised): 8.5 min on 16 vCPUs (Intel Xeon).", "Our DFT code, r²SCAN single point (56 atoms, 45 k-points, spin-polarised): 4.3 min on 16 vCPUs (AMD EPYC).", "Together these used 3.4 vCPU-hours."]}}